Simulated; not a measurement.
{"formula": "NaCuF4", "space_group": "P2_1/c", "property": "refractive index and optical absorption", "method": {"name": "r²SCAN by independent particles, moved to HSE06's gap, without excitons, local fields, phonons or spin–orbit coupling", "program": "dft"}, "notes": ["The onsets share the error of HSE06's gap. In our one test on a compound with trivalent Cu, Ag or Au, the mixed-valent AgO, HSE06's gap was a few tenths of an eV narrower than the measured one, though it often overstates other metals' gaps between d levels.", "The remaining notes are on the crystal's structure and ground state.", "In our tests on oxides and fluorides of Cu or Ag that is beyond divalent, the gap in r²SCAN was typically 45 to 65% narrower than HSE06's, which may itself be too wide."], "caution": "Some of these results are doubtful; see the notes after them.", "structure": {"cell": {"a": 5.12, "b": 5.195, "c": 5.674, "beta": 104.1}, "sites": [["Na", "2a", 0, 0, 0], ["Cu", "2d", 0.5, 0, 0.5], ["F", "4e", 0.1909, 0.1547, 0.3843], ["F", "4e", 0.3639, 0.7254, 0.3293]], "relaxed_in": "r²SCAN", "starting_structure": "a calculated one from the Alexandria database"}, "values": {"refractive_index_at_long_wavelengths": 1.66, "electronic_permittivity": 2.74, "refractive_index_at_589_nm": 1.71, "refractive_index_at_589_nm_by_polarisation": {"at 32° from c": 1.52, "along b": 1.8, "at 46° from a": 1.8}, "birefringence_at_long_wavelengths": 0.256, "birefringence_at_589_nm": 0.28, "abbe_number": 14, "onset_of_direct_absorption_at_1_per_μm_eV": 3.81, "onset_above_band_gap_eV": 0.1, "onset_of_direct_absorption_at_10_per_μm_eV": 3.88, "direct_absorption_at_589_nm_per_μm": 0, "efficiency_of_an_ideal_solar_cell_0.5_μm_thick_by_direct_absorption_percent": 0.2}, "ground_state": {"method": "r²SCAN", "program": "dft", "energy_above_hull_meV_per_atom": 38, "magnetic_order": "none"}, "notes_on_the_results": {"notes": ["The shift to HSE06's gap, of 2.19 eV, is probably set by d or f levels. It would then be false for the other transitions, and this spectrum far from the real one.", "Every transition is moved up by 2.19 eV, which makes the least direct gap 3.79 eV, as in HSE06. The band gap in HSE06 is 3.72 eV, and without phonons nothing is absorbed between the two.", "The transition across r²SCAN's least direct gap, at Γ, is forbidden or nearly so: its Kane energy 2|p|²/m is under 0.01 eV. No transition at that point up to 3.0 eV higher has a mean Kane energy of 1 eV. But absorption is strong just above that gap, so the transition across the least direct gap doesn't describe the edge.", "The polarisations' onsets lie close together: their spread, from where one reaches 1 per μm to where all do, is 0.06 eV.", "Up to 11 eV, the mean ε₂, smoothed by 0.1 eV, has peaks of 4.0 at 4.1 eV, 1.2 at 4.9 eV, 3.5 at 5.6 eV and 6.5 at 7.2 eV.", "The shift exceeds the gap that it corrects, so the strength of the absorption near the edge is uncertain.", "If this gap lies between the filled and the empty d levels of Cu, HSE06 may overstate it, since in pyrite it sets such levels over 1 eV farther apart than GW does (Zhang and Jiang, 2021, Front. Chem. 9, 747972). The onsets would then be too high, and the index too low.", "In hindsight, the test on AgO probably shows no error of HSE06's.", "The remaining notes are on the crystal's structure and ground state.", "The crystal lies 38 meV per atom above another structure of this formula, one from our own calculations in space group Cmc2_1."], "on_the_method": {"known_error": "In our test on pyrite, in which so large a shift was set by d levels, this method put the edge of absorption over 1 eV too high."}}, "run_times": {"this_property": ["HSE06 single point with band energies (12 atoms, 60 k-points, bands at 9 k-points): 11 s on 16 vCPUs (AMD EPYC).", "r²SCAN single point with independent-particle optics (12 atoms, 120 k-points, 60-point k-mesh for the optics, 90 bands, k·p interpolation between the k-points): 39 s on 4 vCPUs (AMD EPYC).", "r²SCAN single point with independent-particle optics (12 atoms, 120 k-points, 1 k-point for the optics, 18 empty bands): 18 s on 4 vCPUs (AMD EPYC).", "Together these used 6.7 vCPU-minutes."]}}